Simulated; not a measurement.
{"formula": "HoHg2", "space_group": "P6/mmm", "property": "optical response and colour of a metal", "method": {"name": "r²SCAN", "program": "our DFT code", "known_error": "In our tests on 21 metals, its reflectance near 633 nm missed the measured one by 4 percentage points in the median, but by 19 to 28 in copper, TiN and AuAl₂, and in an earlier test by 38 in VN."}, "notes": ["The spectrum is that of independent particles, without local fields or spin–orbit coupling. The free electrons' damping isn't calculated, but taken as 0.1 eV. The transitions between bands are smeared by 0.1 eV, and their lifetimes, which would smooth peaks and dips, are left out.", "A reflectance is a flat surface's at normal incidence, and the colour is that of its mirror reflection in daylight. They and ε are means over polarisations. The film is free-standing and has that mean ε, and the sunlight is AM1.5G. The sphere is far smaller than the wavelength, and a value for a range is a mean over photon energy. The dip is the lowest clear local minimum from 390 to 750 nm, and its place is only rough.", "These are the figures of the magnetic order that is given, and can change much with that order. The plasma energy and colour can be far off if the moments are false. The 4f electrons of Ho are held in the core, so every transition from or to them is missing.", "The lowest plasmon is taken as the first energy at which ε₁ rises through zero with an ε₂ under 2, or under 5 if that zero is sharp. The strongest peak of energy loss can lie far higher. Over 8 eV ε₁ often grazes zero, so the plasmon can be many eV wide, and another zero could have counted. Its energy hasn't been tested against measurement.", "The remaining notes are on the crystal's structure and ground state.", "Ho is calculated as trivalent, with its 4f electrons held in the core, so their moment and levels are left out. Its PAW file is pslibrary's, regenerated with an added f projector that was set by agreement with VASP.", "The ground state's values with spin–orbit coupling are our DFT code's without it, plus the changes that VASP finds in r²SCAN, since our DFT code can't add it with our PAW files that hold 4f electrons in the core."], "caution": "The crystal's structure or ground state is in some doubt; see the notes after the results.", "values": {"unscreened_plasma_energy_of_free_electrons_eV": 5.62, "least_unscreened_plasma_energy_over_polarisations_eV": 4.81, "polarisation_of_plasmon_and_onset": "along c", "lowest_plasmon_eV": 10.76, "interband_onset_eV": null, "reflectance_percent": {"450 nm": 46, "550 nm": 52, "633 nm": 56, "650 nm": 56}, "permittivity_at_633_nm": {"ε1": -4.2, "ε2": 18}, "dip_in_reflectance": {"wavelength_nm": 430, "reflectance_percent": 45}, "interband_ε2": {"0.5 eV": 18, "0.75 eV": 17, "1 eV": 19, "1.25 eV": 25, "1.5 eV": 21, "2 eV": 17, "3 eV": 12, "5 eV": 8.0}, "plasmonic_quality_−ε1/ε2_at_633_nm": 0.23, "colour_CIELAB": {"L*": 77, "a*": 2, "b*": 6, "C*": 7}, "sunlight_absorbed_by_an_opaque_piece_percent": 40, "daylight_through_a_10_nm_film_percent": 30, "width_of_hyperbolic_range_eV": 0.0, "absorption_of_a_small_sphere_in_water_um2_per_um3": {"400 to 700 nm": 19, "700 to 1350 nm": 5.9}, "mean_interband_ε2_from_800_to_2500_nm": 20}, "structure": {"cell": {"a": 4.852, "c": 3.437}, "sites": [["Ho", "1a", 0, 0, 0], ["Hg", "2d", "1/3", "2/3", 0.5]], "relaxed_in": "r²SCAN", "starting_structure": "a measured one from the Crystallography Open Database"}, "ground_state": {"method": "r²SCAN", "program": "our DFT code", "energy_above_hull_meV_per_atom": 17, "magnetic_order_without_4f_moments": "ferromagnetic"}, "notes_on_the_results": {"notes": ["The free electrons' plasma energy is 5.62 eV (4.8 across c and 7.0 along c). The plasmon is given for light polarised along c, where the crystal conducts best. That polarisation's ε₁ first rises through zero at 4.50 eV, but with an ε₂ of 5.8 that is too damped to count as a plasmon. The lowest zero that is sharp, or has little loss, is the plasmon at 10.76 eV.", "Up to 8 eV, the mean ε₂ of the transitions between bands has a local peak of 25 at 1.3 eV. For light polarised along c, the ε₂ of the transitions between bands is already over 1 at 0.3 eV, the lowest energy that is looked at, so no onset is given. A clear window, in which it stays under 1 just above the plasmon, is looked for only where the plasmon lies under 5 eV.", "At 633 nm, depending on the polarisation, it reflects 60% across c and 50% along c, a contrast of 9 points by the unrounded values.", "The absorption of a small sphere of it in water has no strong, clear peak between 0.5 and 5 eV, but rises to 61 μm² per μm³ by 5 eV. The sphere's plasmon needs ε₁ near −3.5 and a small ε₂.", "From 2.59 eV to 3.46 eV, ε₁ is negative for one polarisation and positive for another, and that is the widest of several such stretches. But to count as hyperbolic it has to be larger in size than ε₂ in both, and no such range is 0.05 eV wide. Within that stretch it comes nearest at 3.15 eV, where ε is 1.7 + 14i across c and −1.3 + 11i along c.", "The remaining notes are on the crystal's structure and ground state.", "Learned potentials relaxed some other structures of this formula and put them higher, and DFT didn't calculate them, so one may still be lower.", "DFT often gives a metal weak moments, outside its 4f shells, that the real one lacks, so this one's may not be real."]}, "run_times": {"this_property": ["Our DFT code, r²SCAN single point with independent-particle optics (3 atoms, 3,724 k-points, 26 empty bands, spin-polarised): 14 min on 4 vCPUs (AMD EPYC)."]}}